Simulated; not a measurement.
{"material": "amorphous Bi₆₈Si₃₂ oxide", "family": "optical oxide films and glasses", "design": {"base": "Bi", "second": "Si", "second_percent": 32, "third": null, "third_percent": 0, "fourth": null, "fourth_percent": 0}, "nominal_atomic_percent": {"Bi": 25.56, "O": 62.41, "Si": 12.03}, "method": "The learned potential PET-MAD-S 1.6 cooled 6 melts of about 100 atoms (starting temperature 3600 to 4200 K) at 79 to 92 K/ps, with its pressure corrected to DFT's, to 45% of their starting temperature, and then to 300 K in a few ps. r²SCAN+rVV10 then relaxed each glass's atoms and volume at 0 K. Springs kept the hot anions from pairing. So fast a quench leaves more disorder than a real glass has, and the composition may really crystallise or unmix. VASP then calculated the cells in r²SCAN+rVV10 at one k-point, without spin. A cell counts as relaxed if no force is over 0.15 eV/Å. A learned potential proposes how the ions follow a strain or a field, and directions in which it slides are pinned. That can leave one cell's modulus a fifth too high. The moduli are Voigt's averages, an upper bound. Neighbours are counted within 1.32 times the cation's usual distance to its three nearest anions, and their means are over the cations. The mean bond length averages each kind of bond's median. The formation energy is from the elements' crystals and molecules, whose runs had their own cutoff and k-meshes, with no correction. The electrons' responses are plain r²SCAN's. The spectrum is of independent electrons on a finer mesh, with the empty bands raised by HSE06's shift. Tauc's line is fitted where α is 30,000 to 200,000 per cm, and no gap is given where it ends well below the cells' lowest transitions. The index is at 633 nm, from ε∞ in a finite field, with that spectrum's dispersion.", "check_against_measurements": {"summary": "Against measurements on dense films and bulk glasses of oxides and oxynitrides, this method's mean error, and its root-mean-square error in a change, were: density 1% low and 5% (45 cases); Young's modulus 18% low and 21% (29 cases); index 1% high and 3% (34 cases); dielectric constant κ 3% low and 37% (76 cases); Tauc gap 13% low and 23% (31 cases, and 1 with no value). Over amorphous materials of all sorts, they were 1% high and 2% for 50 bond lengths, and 1% high and 13% for 53 coordination numbers. No formation energy or thermal conductivity was compared.", "properties": {"density": {"bar": "met", "least_change_taken_as_resolved": "12%"}, "Young's modulus": {"bar": "missed, with an error in a change of 21% (23% among films), against a bar of 11% and 64% for predicting no change", "least_change_taken_as_resolved": "26%"}, "refractive index": {"bar": "missed, with an error in a change of 4.1% among films, against a bar of 3.5% and 19% for predicting no change", "least_change_taken_as_resolved": "7%"}, "dielectric constant κ": {"bar": "missed, with an error in a change of 37% (45% among films), against a bar of 15% and 90% for predicting no change", "least_change_taken_as_resolved": "57%"}, "Tauc gap": {"bar": "missed, with an error in a change of 23%, against a bar of 9% and 39% for predicting no change", "least_change_taken_as_resolved": "26%"}, "mean bond length": {"bar": "missed, with an error in a change of 2.7% among films, against a bar of 2% and 22% for predicting no change", "least_change_taken_as_resolved": "4%"}, "mean coordination number": {"bar": "missed, with an error in a change of 13% (15% among films), against a bar of 10% and 69% for predicting no change", "least_change_taken_as_resolved": "17%"}}}, "density_g_per_cm3": {"mean": 6.955, "standard_error": 0.073, "cells": 6}, "youngs_modulus_gpa": {"mean": 50.408, "standard_error": 2.708, "cells": 5}, "mean_coordination": {"mean": 4.836, "standard_error": 0.077, "cells": 6}, "mean_bond_length_angstrom": {"mean": 2.121, "standard_error": 0.009, "cells": 6}, "formation_energy_ev_per_atom": {"mean": -1.925, "standard_error": 0.009, "cells": 6}, "reuss_lower_bound_on_youngs_modulus_gpa": 42.783, "neighbours": {"Bi": {"O": {"number": 5.227, "median_distance_angstrom": 2.295}}, "O": {"Bi": {"number": 2.147, "median_distance_angstrom": 2.295}, "Si": {"number": 0.768, "median_distance_angstrom": 1.635}}, "Si": {"O": {"number": 4.0, "median_distance_angstrom": 1.635}}}, "notes_on_the_results": {"remarks": ["Cell 1 gave no response to a field. Its Born charges missed their sum rule by over 0.1 e an atom, as a stalled run's can, and it is left out.", "Cell 2 gave no response to a field. Its Born charges missed their sum rule by over 0.1 e an atom, as a stalled run's can, and it is left out.", "Cell 3 gave no response to a field. The electrons didn't reach self-consistency.", "Cell 4 gave no response to a field. Its Born charges missed their sum rule by over 0.1 e an atom, as a stalled run's can, and it is left out.", "Cell 5 gave no elastic constants. They came out unstable, which this method's noise can cause.", "HSE06's highest filled and lowest empty levels at Γ, which may be a defect's, lie 3.51, 3.43, 3.71, 3.62 eV apart in the cells. It puts the six levels on each side of the gap 0.76 eV further apart, on average, than r²SCAN does."]}, "run_times": ["melt and quench on the learned potential PET-MAD-S 1.6 (with VASP's single points, to correct its pressure), 6 runs (96 to 101 atoms): 6,877 to 7,739 s each on 4 vCPUs (AMD EPYC).", "r²SCAN+rVV10 relaxation in VASP, 6 runs (96 to 101 atoms): 520 to 1,922 s each on 16 vCPUs (AMD EPYC, Intel Xeon).", "r²SCAN response to a field in VASP, 3 runs (96 to 101 atoms): 2,702 to 3,757 s each on 16 vCPUs (AMD EPYC, Intel Xeon).", "a step, with no result, 3 runs: 2,482 to 4,158 s each on 16 vCPUs (AMD EPYC).", "r²SCAN+rVV10 elastic constants in VASP, 5 runs (96 to 101 atoms): 689 to 1,925 s each on 16 vCPUs (AMD EPYC, Intel Xeon).", "HSE06 levels in VASP, 4 runs (96 to 101 atoms): 175 to 330 s each on 16 vCPUs (AMD EPYC).", "r²SCAN optical spectrum in VASP, 4 runs (96 to 101 atoms): 396 to 922 s each on 16 vCPUs (AMD EPYC, Intel Xeon).", "r²SCAN response to a field in VASP, with no result: 6,081 s on 16 vCPUs (AMD EPYC).", "r²SCAN+rVV10 elastic constants in VASP, with no result: 1,148 s on 16 vCPUs (AMD EPYC)."]}